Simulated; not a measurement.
{"formula": "La2Ni3Ga2", "space_group": "Cmcm", "property": "optical response and colour of a metal", "method": {"name": "r²SCAN", "program": "dft", "known_error": "In our tests on 21 metals, its reflectance near 633 nm missed the measured one by 4 percentage points in the median, but by 19 to 28 in copper, TiN and AuAl₂, and in an earlier test by 38 in VN."}, "notes": ["The spectrum is that of independent particles, without local fields or spin–orbit coupling. The free electrons' damping isn't calculated, but taken as 0.1 eV. The transitions between bands are smeared by 0.1 eV, and their lifetimes, which would smooth peaks and dips, are left out.", "A reflectance is a flat surface's at normal incidence, and the colour is that of its mirror reflection in daylight. They and ε are means over polarisations. The film is free-standing and has that mean ε, and the sunlight is AM1.5G. The sphere is far smaller than the wavelength, and a value for a range is a mean over photon energy.", "r²SCAN misplaces the f levels of La, so the transitions from or to them are unreliable.", "The lowest plasmon is taken as the first energy at which ε₁ rises through zero with an ε₂ under 2, or under 5 if that zero is sharp. The strongest peak of energy loss can lie far higher. Over 8 eV ε₁ often grazes zero, so the plasmon can be many eV wide, and another zero could have counted. Its energy hasn't been tested against measurement."], "structure": {"cell": {"a": 4.112, "b": 17.993, "c": 7.029}, "sites": [["La", "4c", 0, 0.0621, 0.25], ["La", "4c", 0, 0.8539, 0.25], ["Ni", "4c", 0, 0.2273, 0.25], ["Ni", "8f", 0, 0.4407, 0.0683], ["Ga", "8f", 0, 0.3062, 0.5609]], "relaxed_in": "r²SCAN", "starting_structure": "a calculated one from the Alexandria database"}, "values": {"unscreened_plasma_energy_of_free_electrons_eV": 3.02, "least_unscreened_plasma_energy_over_polarisations_eV": 2.81, "polarisation_of_plasmon_and_onset": "along a", "lowest_plasmon_eV": 13.34, "interband_onset_eV": null, "reflectance_percent": {"450 nm": 53, "550 nm": 55, "633 nm": 56, "650 nm": 57}, "permittivity_at_633_nm": {"ε1": -1.6, "ε2": 21}, "interband_ε2": {"0.5 eV": 76, "0.75 eV": 52, "1 eV": 39, "1.25 eV": 32, "1.5 eV": 28, "2 eV": 21, "3 eV": 15, "5 eV": 7.3}, "plasmonic_quality_−ε1/ε2_at_633_nm": 0.08, "colour_CIELAB": {"L*": 79, "a*": 0, "b*": 2, "C*": 2}, "sunlight_absorbed_by_an_opaque_piece_percent": 40, "daylight_through_a_10_nm_film_percent": 22, "width_of_hyperbolic_range_eV": 0.0, "absorption_of_a_small_sphere_in_water_um2_per_um3": {"400 to 700 nm": 15, "700 to 1350 nm": 4.9}, "mean_interband_ε2_from_800_to_2500_nm": 42}, "ground_state": {"method": "r²SCAN", "program": "dft", "energy_above_hull_meV_per_atom": 88, "magnetic_order": "none"}, "notes_on_the_results": {"notes": ["The free electrons' plasma energy is 3.02 eV (3.3 along a, 2.9 along b and 2.8 along c). The plasmon is given for light polarised along a, where the crystal conducts best. That polarisation's ε₁ first rises through zero at 1.46 eV, but with an ε₂ of 24 that is too damped to count as a plasmon. The lowest zero that is sharp, or has little loss, is the plasmon at 13.34 eV.", "For light polarised along a, the ε₂ of the transitions between bands is already over 1 at 0.3 eV, the lowest energy that is looked at, so no onset is given. A clear window, in which it stays under 1 just above the plasmon, is looked for only where the plasmon lies under 5 eV.", "At 633 nm, by axis, ε is 0.42 + 21i along a, −2.2 + 24i along b and −3.1 + 19i along c. Depending on the polarisation, it reflects 54% along a, 59% along b and 56% along c, a contrast of 5 points.", "The absorption of a small sphere of it in water has no strong, clear peak between 0.5 and 5 eV, but rises to 73 μm² per μm³ by 5 eV. The sphere's plasmon needs ε₁ near −3.5 and a small ε₂.", "From 0.82 eV to 1.38 eV, ε₁ is negative for one polarisation and positive for another, and that is the widest of several such stretches. But to count as hyperbolic it has to be larger in size than ε₂ in both, and no such range is 0.05 eV wide. Within that stretch it comes nearest at 0.92 eV, where ε is −11 + 42i along a, 4.2 + 44i along b and −9.3 + 39i along c."]}, "run_times": {"this_property": ["r²SCAN single point with independent-particle optics (14 atoms, 240 k-points, 120-point k-mesh for the optics, 258 bands, k·p interpolation between the k-points): 5.5 min on 4 vCPUs (Intel Xeon)."]}}